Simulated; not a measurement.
{"formula": "Sr5LaSe6", "space_group": "C2/m", "property": "Bader charges", "method": {"name": "r²SCAN+rVV10, with Bader's analysis of the density", "program": "our DFT code", "known_error": "In our tests on over 100 crystals, our DFT code's and VASP's mean charges of an element differed by 0.01 e in the median, and by about 0.3 e at most, in perchlorates, where our DFT code's match a calculation with all the electrons."}, "notes": ["A Bader charge is not an oxidation state: in a salt it's usually smaller, and in an alloy it also counts how the atoms share the space.", "Our own script averages the atoms' charges, and gives any maximum of the density on a bond between two like atoms of a non-metal or metalloid to those atoms.", "Electrons between the atoms, as in an electride, count as an atom's unless the density has a maximum there."], "values": {"mean_charges_e": {"Sr": 1.47, "La": 1.74, "Se": -1.51}, "mean_basin_volumes_Å3": {"Sr": 19.5, "La": 23.3, "Se": 39.5}}, "structure": {"cell": {"a": 7.595, "b": 13.148, "c": 7.592, "beta": 109.48}, "sites": [["Sr", "2a", 0, 0, 0], ["Sr", "4g", 0, 0.332, 0], ["Sr", "4h", 0, 0.1664, 0.5], ["La", "2d", 0, 0.5, 0.5], ["Se", "4i", 0.2543, 0, 0.7476], ["Se", "8j", 0.2466, 0.3357, 0.747]], "relaxed_in": "r²SCAN+rVV10", "starting_structure": "a calculated one from the Alexandria database"}, "ground_state": {"method": "r²SCAN+rVV10", "program": "our DFT code", "energy_above_hull_meV_per_atom": 30, "magnetic_order": "none"}, "notes_on_the_results": {"notes": ["The remaining notes are on the crystal's structure and ground state.", "The ground state's Fermi level lies about 0.6 eV above a gap of about 2.3 eV, with 1 electron between them for every 12 atoms."]}, "run_times": {"this_property": ["Our DFT code, r²SCAN+rVV10 single point with Bader charges (12 atoms, 256 k-points): 23 s on 16 vCPUs (AMD EPYC)."]}}